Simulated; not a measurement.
{"formula": "NbNiPd6", "space_group": "Fmmm", "property": "magnetic moments under pressure", "method": {"name": "r²SCAN, from cells of slightly less and more volume with the shape and atoms relaxed, at 0 K", "program": "dft", "known_error": "In our tests of r²SCAN on three strongly magnetic metals, the net moment's fall with pressure was within 12% of the measured one in two of them, but three times too small in YFe₂, and in 29 crystals whose d ln m/d ln V was 1 or more, another meta-GGA found no magnetic order in half, and typically differed by a factor of two in the rest."}, "caution": "The crystal's structure or ground state is in some doubt; see the notes after the results.", "structure": {"cell": {"a": 5.522, "b": 7.622, "c": 11.11}, "sites": [["Nb", "4a", 0, 0, 0], ["Ni", "4b", 0, 0, 0.5], ["Pd", "8i", 0, 0, 0.2506], ["Pd", "16j", 0.25, 0.25, 0.1212]], "relaxed_in": "r²SCAN", "starting_structure": "a calculated one from the Alexandria database"}, "values": {"log_moment_slope_with_log_volume": null, "hydrostatic_bulk_modulus_GPa": 194}, "ground_state": {"method": "r²SCAN", "program": "dft", "energy_above_hull_meV_per_atom": 70, "magnetic_order": "antiferromagnetic", "kind_of_order_is_decided_in_this_method": false}, "notes_on_the_results": {"notes": ["With 0.5% less and more volume (steps of 0.005 in ln V), and the shape and atoms relaxed, in the same magnetic order, the pressure changes by +0.984 and −0.958 GPa, which is a bulk modulus of 194 GPa. Each 1% of volume changes a by 0.37%, b by 0.29% and c by 0.34%.", "The usual steps of 2%, with a looser tolerance on the forces, were set aside, since a cell's spin density had fallen by over half, or doubled. That may be the crystal's own response, in which case these results hold only for small changes of volume, or it may be numerical, as where a run ends in a higher electronic state.", "The three cells that give the values were all relaxed in the DFT code. The run times, inputs and messages also cover those of the larger steps.", "The remaining notes are on the crystal's structure and ground state.", "The magnetic order is undecided, since the lowest states are too close to rank with confidence. Only some starts reach its moments, and DFT often gives such a metal moments that the real one lacks, so this one's may not be real."]}, "run_times": {"this_property": ["r²SCAN relaxation in a fixed cell, 10 runs (16 atoms, 486 k-points, spin-polarised): from 49 s (2 steps) to 1.9 min (3 steps) on 16 vCPUs (Intel Xeon), summing to 15 min.", "r²SCAN relaxation in a fixed cell, 5 runs (16 atoms, 486 k-points, spin-polarised): from 67 s (1 step) to 3.3 min (2 steps) on 16 vCPUs (Intel Xeon), summing to 9.1 min.", "Together these used 6.4 vCPU-hours."]}}